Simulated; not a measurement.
{"material": "amorphous SiO₂/largely crystalline HfO₂ with an oxide layer of Ta", "family": "dipole layers between amorphous silica and largely crystalline hafnia", "design": {"dopant": "Ta", "codopant": null, "share": 50}, "added_cations_1e14_per_cm2": {"Ta": 7.26}, "method": "Learned potentials made this structure. NEP89 quenched the two films, and PET-MAD relaxed them, and then, with every mass set to 25 u, melted the middle of the stack at 5000 K, held it at 3200 K for 4.5 ps, cooled it to 1400 K in 9 ps and then to 100 K, and relaxed it. r²SCAN at 500 eV (PAW, Γ point, dipole correction) then relaxed it for up to 12 steps, towards 0.12 eV/Å. Atoms tagged 0 stayed where the potentials put them, and those tagged 2 moved as one body. The undoped stacks' and crystalline oxides' values were calculated beforehand in the DFT code, with the same PAW files. A threshold shift is the vacuum step of a blank, which is the same stack with a layer of HfO₂, less this stack's.", "check_against_measurements": "This method missed its check: for six elements, differences between mean shifts were 0.32 V off, where 0.25 was allowed and predicting no change gives 0.44. That supports a large change's direction, and not its size. The other quantities are unchecked.", "limits": "There is no silicon channel, gate metal or fixed charge, and the layer was put at the interface by hand. The potentials have no explicit long-range electrostatics. PET-MAD's energies favour large dipoles more than r²SCAN's do, so it probably exaggerates differences between layers. The slab's free faces can set its gap. The melt's height is fixed by an assumed volume for each oxide, which the added thickness mostly repeats.", "note": "This is one small glass. Its step scatters from glass to glass by 0.6 to 1.2 V, depending on the layer, so only the mean of many is a prediction. A state's shares are as the DFT code divides it among the atoms, and another division would give other shares.", "zero_of_the_shifts": "The blank only adds HfO₂ to HfO₂, which should shift nothing, yet its vacuum step lies 0.26 ± 0.05 V from that of the stack with no layer, for an unknown cause. So the zero of these shifts is unsure by about that much, and those from the blank were mostly more negative than the measured ones. This layer's mean shift is negative from the blank and positive from the stack with no layer, so the calculation doesn't show which way it moves a threshold.", "threshold_shift_of_all_cells_V": {"mean": -0.119, "standard_error": 0.067, "cells": 127, "mean_from_the_stack_with_no_layer": 0.142}, "r2SCAN": {"vacuum_step_hafnia_less_silica_eV": -0.884, "slab_gap_eV": 3.817, "highest_filled_state_shares": {"O": 0.95, "Si": 0.0, "Hf": 0.05, "Ta": 0.0}, "lowest_empty_state_shares": {"O": 0.34, "Si": 0.0, "Hf": 0.03, "Ta": 0.62}, "threshold_shift_V": -0.482, "largest_force_left_eV_per_angstrom": 0.119, "dopants": {"Ta": {"effective_coordination_number": 4.32, "oxygen_bond_angstrom": 1.881, "share_of_its_oxygens_on_Si": 0.23, "share_of_its_oxygens_on_Hf": 0.63}}, "Si_O_Si_bridges": 43, "oxygens_on_one_Si": 10, "O_O_bonds": 0}, "structure_from_the_learned_potentials": {"cell_angstrom": [10.5, 10.5, 30.0], "elements": "O O O O O Si Si O Si Si Si Si O O O O O O Si O O O Si O Si Si O Si Si O O O O O O Si O O O O Si O O O O Si Si Si O O O Si Si Si O O O O O O O Si O O O Si O O Si Si O O Hf O O O Hf Hf O O O O Hf O O Hf O O Hf O Hf O O O Hf O O O O O Hf Hf O O O O O O O Hf O O O O O O O Hf Hf Hf Hf O O O O O Hf O O Hf Hf O O Hf Hf O O Hf Hf O Hf Hf O O O O O O O O O O O Ta Ta O Ta O O O O O Ta Ta O O Ta Ta O O Ta O", "tags": "0001110111010010110000111011001110100011000101001010110000100111100011111221121121211121112222111222211222222112111211222111222222121121121112211111111111111111111111111111", "positions_angstrom": [[0.65, 7.372, 8.696], [7.923, 1.244, 8.925], [8.606, 9.774, 5.912], [2.352, 3.297, 13.188], [2.06, 9.516, 17.095], [7.888, 6.654, 10.087], [7.054, 9.508, 6.354], [6.636, 6.625, 11.134], [7.884, 2.828, 9.29], [5.89, 7.449, 12.289], [3.577, 5.791, 7.287], [2.773, 7.16, 12.354], [9.646, 9.429, 8.219], [1.666, 3.479, 5.36], [8.817, 7.973, 10.163], [0.365, 2.667, 7.458], [10.366, 4.196, 12.496], [2.931, 6.844, 10.791], [6.63, 6.561, 7.09], [2.725, 1.775, 6.981], [2.504, 6.864, 6.687], [7.392, 6.573, 8.534], [1.125, 9.77, 11.904], [1.827, 0.724, 11.514], [4.951, 3.098, 10.678], [6.426, 0.661, 8.662], [5.856, 0.503, 10.154], [8.958, 4.224, 11.641], [10.016, 9.482, 6.651], [9.395, 3.806, 5.587], [8.917, 3.027, 10.516], [8.869, 5.495, 10.62], [5.633, 8.84, 11.561], [0.58, 0.2, 6.468], [3.649, 2.141, 10.137], [1.262, 1.297, 7.471], [8.175, 3.65, 7.9], [7.003, 2.709, 5.661], [6.341, 3.144, 9.826], [4.437, 4.632, 10.62], [0.353, 3.848, 6.311], [1.536, 0.612, 8.9], [5.041, 6.431, 7.378], [3.573, 9.974, 10.092], [3.737, 4.37, 6.541], [9.005, 5.193, 17.73], [5.783, 1.675, 5.97], [3.136, 2.977, 5.976], [7.784, 4.182, 12.716], [4.432, 2.27, 5.243], [0.904, 5.452, 15.921], [7.929, 3.869, 6.313], [3.036, 5.322, 10.26], [2.648, 0.825, 10.079], [6.676, 9.743, 7.927], [6.801, 7.912, 6.185], [5.627, 1.62, 7.604], [6.175, 0.134, 5.528], [4.309, 0.177, 16.238], [0.434, 5.36, 6.928], [0.163, 8.031, 6.235], [10.163, 8.467, 9.41], [0.539, 9.173, 10.545], [4.388, 0.36, 12.428], [2.927, 1.85, 18.563], [0.928, 6.899, 7.141], [2.892, 5.455, 8.718], [7.207, 5.324, 6.203], [4.865, 10.142, 11.08], [1.454, 4.438, 12.444], [1.83, 4.443, 10.87], [1.883, 5.951, 13.028], [6.685, 3.069, 13.967], [1.426, 0.17, 22.744], [10.17, 8.275, 24.754], [0.136, 1.147, 18.173], [8.447, 0.48, 20.437], [3.173, 1.587, 23.228], [5.137, 7.383, 18.91], [9.301, 9.513, 19.539], [6.675, 0.217, 24.699], [10.407, 10.077, 12.91], [10.171, 6.835, 23.231], [6.741, 6.604, 21.069], [3.88, 9.209, 20.732], [0.39, 9.545, 18.315], [4.922, 7.95, 22.941], [5.157, 4.306, 19.964], [2.014, 8.82, 20.934], [1.487, 10.324, 19.878], [4.923, 9.423, 24.329], [8.434, 5.422, 22.745], [3.172, 0.218, 24.701], [8.419, 7.948, 22.943], [9.02, 2.01, 16.991], [1.08, 3.807, 20.197], [6.334, 6.75, 16.264], [6.669, 8.276, 24.757], [4.922, 2.701, 22.937], [6.674, 5.466, 24.7], [4.923, 4.173, 24.328], [1.3, 1.875, 19.849], [4.964, 0.147, 18.63], [10.175, 5.466, 24.704], [3.173, 5.468, 24.702], [3.173, 8.278, 24.755], [8.434, 0.17, 22.745], [1.425, 5.42, 22.745], [10.175, 0.216, 24.702], [7.85, 7.92, 15.694], [7.228, 9.002, 17.335], [8.423, 2.699, 22.942], [9.381, 7.376, 14.268], [8.2, 3.774, 20.642], [3.637, 5.926, 16.003], [1.422, 7.948, 22.944], [7.983, 1.602, 18.725], [6.74, 3.208, 19.427], [3.171, 6.838, 23.23], [6.67, 6.837, 23.231], [1.423, 9.423, 24.33], [10.176, 6.606, 21.212], [6.501, 1.599, 20.941], [5.622, 2.694, 17.745], [4.927, 0.174, 22.744], [10.175, 3.026, 24.752], [8.423, 9.422, 24.33], [6.671, 3.027, 24.754], [1.426, 2.698, 22.941], [1.425, 4.172, 24.329], [8.474, 5.65, 20.573], [3.175, 3.026, 24.754], [3.123, 1.567, 21.118], [4.707, 0.505, 20.657], [6.672, 1.589, 23.229], [2.974, 6.686, 21.075], [5.131, 2.768, 12.255], [8.426, 4.172, 24.329], [4.889, 6.117, 20.462], [9.949, 8.554, 16.659], [1.226, 5.734, 20.172], [10.174, 1.585, 23.228], [4.924, 5.423, 22.743], [1.255, 7.859, 19.39], [8.934, 6.258, 16.522], [1.625, 8.141, 14.891], [9.683, 3.798, 17.284], [2.483, 5.373, 18.528], [7.579, 5.003, 18.522], [9.92, 5.765, 18.961], [6.72, 9.556, 20.277], [6.59, 7.416, 13.755], [7.637, 2.607, 15.645], [5.142, 6.48, 14.929], [2.426, 4.84, 16.784], [10.11, 1.431, 21.057], [3.604, 1.814, 13.397], [4.814, 2.176, 14.707], [4.366, 6.918, 12.843], [5.612, 4.784, 14.368], [2.514, 0.544, 14.324], [4.28, 8.302, 15.082], [0.167, 7.213, 15.515], [2.946, 9.539, 15.483], [7.866, 1.503, 13.107], [9.901, 1.077, 15.408], [4.14, 1.789, 17.191], [5.98, 9.037, 18.679], [2.223, 8.678, 12.471], [2.97, 3.12, 16.326], [9.018, 0.372, 13.951], [7.874, 9.669, 14.691]]}, "structure_after_r2SCAN": {"cell_angstrom": [10.5, 10.5, 30.0], "elements": "O O O O O Si Si O Si Si Si Si O O O O O O Si O O O Si O Si Si O Si Si O O O O O O Si O O O O Si O O O O Si Si Si O O O Si Si Si O O O O O O O Si O O O Si O O Si Si O O Hf O O O Hf Hf O O O O Hf O O Hf O O Hf O Hf O O O Hf O O O O O Hf Hf O O O O O O O Hf O O O O O O O Hf Hf Hf Hf O O O O O Hf O O Hf Hf O O Hf Hf O O Hf Hf O Hf Hf O O O O O O O O O O O Ta Ta O Ta O O O O O Ta Ta O O Ta Ta O O Ta O", "tags": "0001110111010010110000111011001110100011000101001010110000100111100011111221121121211121112222111222211222222112111211222111222222121121121112211111111111111111111111111111", "positions_angstrom": [[0.65, 7.372, 8.696], [7.923, 1.244, 8.925], [8.606, 9.774, 5.912], [2.304, 3.335, 13.169], [1.788, 9.754, 17.084], [7.861, 6.669, 10.101], [7.054, 9.508, 6.354], [6.629, 6.656, 11.178], [7.867, 2.831, 9.29], [5.845, 7.472, 12.326], [3.577, 5.791, 7.287], [2.719, 7.196, 12.34], [9.646, 9.429, 8.219], [1.666, 3.479, 5.36], [8.807, 7.976, 10.162], [0.365, 2.667, 7.458], [10.325, 4.224, 12.488], [2.902, 6.882, 10.779], [6.63, 6.561, 7.09], [2.725, 1.775, 6.981], [2.504, 6.864, 6.687], [7.392, 6.573, 8.534], [1.062, 9.802, 11.926], [1.798, 0.732, 11.506], [4.923, 3.119, 10.662], [6.426, 0.661, 8.662], [5.851, 0.498, 10.15], [8.914, 4.239, 11.645], [10.016, 9.482, 6.651], [9.395, 3.806, 5.587], [8.879, 3.034, 10.53], [8.835, 5.498, 10.612], [5.6, 8.848, 11.565], [0.58, 0.2, 6.468], [3.627, 2.153, 10.124], [1.262, 1.297, 7.471], [8.175, 3.65, 7.9], [7.003, 2.709, 5.661], [6.314, 3.148, 9.808], [4.417, 4.658, 10.618], [0.353, 3.848, 6.311], [1.536, 0.612, 8.9], [5.041, 6.431, 7.378], [3.561, 9.982, 10.101], [3.737, 4.37, 6.541], [8.717, 5.268, 17.768], [5.783, 1.675, 5.97], [3.136, 2.977, 5.976], [7.737, 4.217, 12.715], [4.432, 2.27, 5.243], [0.71, 5.466, 15.823], [7.929, 3.869, 6.313], [3.017, 5.353, 10.263], [2.635, 0.826, 10.085], [6.676, 9.743, 7.927], [6.801, 7.912, 6.185], [5.627, 1.62, 7.604], [6.175, 0.134, 5.528], [4.136, 0.204, 16.256], [0.434, 5.36, 6.928], [0.163, 8.031, 6.235], [10.157, 8.466, 9.413], [0.516, 9.173, 10.561], [4.368, 0.382, 12.428], [2.661, 1.922, 18.699], [0.928, 6.899, 7.141], [2.892, 5.455, 8.718], [7.207, 5.324, 6.203], [4.85, 10.158, 11.09], [1.41, 4.476, 12.43], [1.798, 4.487, 10.858], [1.833, 5.989, 13.008], [6.585, 3.143, 13.968], [1.082, 0.302, 22.793], [9.827, 8.407, 24.803], [-0.112, 1.279, 18.227], [8.116, 0.602, 20.462], [2.83, 1.718, 23.277], [4.814, 7.493, 18.966], [8.997, 9.681, 19.522], [6.331, 0.348, 24.748], [10.35, 10.143, 12.927], [9.828, 6.967, 23.28], [6.414, 6.726, 21.111], [3.523, 9.326, 20.806], [0.124, 9.648, 18.334], [4.578, 8.081, 22.99], [4.841, 4.44, 19.994], [1.666, 8.892, 20.967], [1.148, 10.422, 19.955], [4.579, 9.555, 24.378], [8.09, 5.553, 22.794], [2.829, 0.349, 24.75], [8.076, 8.079, 22.992], [8.807, 2.118, 17.048], [0.728, 3.92, 20.233], [6.098, 6.828, 16.302], [6.325, 8.407, 24.806], [4.578, 2.833, 22.986], [6.33, 5.598, 24.749], [4.579, 4.304, 24.377], [0.976, 1.981, 19.927], [4.638, 0.221, 18.681], [9.832, 5.598, 24.753], [2.829, 5.6, 24.751], [2.83, 8.409, 24.804], [8.09, 0.301, 22.794], [1.081, 5.552, 22.794], [9.831, 0.347, 24.751], [7.63, 7.994, 15.733], [6.95, 9.076, 17.367], [8.079, 2.83, 22.991], [9.193, 7.438, 14.281], [7.86, 3.898, 20.682], [3.495, 5.755, 15.999], [1.078, 8.08, 22.993], [7.694, 1.742, 18.749], [6.42, 3.327, 19.451], [2.827, 6.969, 23.279], [6.326, 6.968, 23.28], [1.079, 9.554, 24.379], [9.865, 6.733, 21.248], [6.147, 1.722, 20.956], [5.286, 2.78, 17.771], [4.584, 0.306, 22.793], [9.831, 3.157, 24.801], [8.079, 9.553, 24.379], [6.327, 3.159, 24.802], [1.082, 2.83, 22.989], [1.081, 4.303, 24.378], [8.147, 5.771, 20.636], [2.831, 3.158, 24.803], [2.786, 1.692, 21.192], [4.346, 0.62, 20.706], [6.328, 1.72, 23.278], [2.624, 6.788, 21.096], [5.095, 2.786, 12.235], [8.082, 4.304, 24.378], [4.561, 6.23, 20.531], [9.7, 8.589, 16.714], [0.892, 5.838, 20.159], [9.83, 1.717, 23.277], [4.58, 5.554, 22.792], [0.947, 7.978, 19.36], [8.692, 6.301, 16.531], [1.358, 8.251, 14.971], [9.481, 3.899, 17.365], [2.099, 5.43, 18.476], [7.272, 5.062, 18.506], [9.576, 5.894, 19.009], [6.416, 9.657, 20.3], [6.458, 7.483, 13.824], [7.468, 2.744, 15.686], [4.937, 6.496, 14.959], [2.158, 4.794, 16.762], [9.767, 1.551, 21.104], [3.546, 1.842, 13.376], [4.722, 2.214, 14.691], [4.302, 6.952, 12.843], [5.535, 4.856, 14.332], [2.419, 0.567, 14.264], [3.991, 8.267, 15.124], [-0.065, 7.249, 15.553], [2.738, 9.614, 15.5], [7.816, 1.567, 13.169], [9.717, 1.14, 15.489], [3.847, 1.775, 17.305], [5.689, 9.12, 18.704], [2.151, 8.7, 12.51], [2.647, 3.024, 16.361], [8.936, 0.405, 13.997], [7.741, 9.73, 14.714]]}, "run_times": ["melt and quench of 2 cells with the learned potential PET-MAD, 64 runs (172 atoms): 2,169 to 5,211 s each on 4 vCPUs (AMD EPYC, Intel Xeon).", "r²SCAN relaxation, 128 runs (172 atoms): 123 to 933 s each on 16 vCPUs (AMD EPYC, Intel Xeon).", "HSE06 single point, 4 runs (172 atoms): 501 to 856 s each on 16 vCPUs (AMD EPYC, Intel Xeon)."]}